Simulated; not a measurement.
{"series": "Fluorite oxides with 6 Gd on cation sites and 3 anion vacancies, in a cell of 32 formula units, stress-free", "what_changes": "the host", "about": "These values are gathered from the members' own records, and the series may have further members that aren't given here. A pair of members is compared in the methods that have both. The methods disagree on it if two put it in opposite orders, each by more than any stated margin, and it's otherwise too close to tell if one is within that margin. Signs are counted likewise. A percentage is null where the mean size is within the margin. Agreement between methods doesn't show that they're right.", "quantities": [{"quantity": "the monoclinic (P2₁/c) phase's energy over the polar phase's, in meV per formula unit", "methods_and_checks": ["DFT, from structures that the learned potential PET-MAD proposed. Each semilocal functional has its own relaxations, and any other method is a single point on those of r²SCAN+rVV10. The nearest checks against measurements follow, for r²SCAN+rVV10. The tetragonal phase's energy over the monoclinic's at 0 K, against the heats of that change in hot HfO2 and ZrO2: 28% too high on 2 values (mark 30%); the change is 98% off. This missed our marks. Whether the dopants with which one lab found a high remanent polarisation (Y, La, Sr, Ba, Nd, Sm and Er) favour polar over monoclinic HfO2, at 6.25%, more than those with a low one (Al, Ga, In, Mg, Co and Ni): 42 of 42 pairs go the right way. This met our marks. The order within either group wasn't tested. Which way HfO2's phases move with more Y, Sr, Ba, Mg or Ce, against experiment: 5 of 6 go the right way. This met our marks. The wrong one is Mg's."], "members": [{"member": "Hf0.5Zr0.5O2", "note": "The polar phase isn't kept in LDA. Its own record lists a doubt. The cell that is listed as the polar phase is strongly distorted, and lies 33% of the way to the antipolar phase. Of two searches for the stress-free polar phase, before any neutral vacancy was added, the less distorted cell was kept, which lay 33% of the way to another phase or variant. The other, at 38%, was 24 meV per formula unit lower in r²SCAN+rVV10.", "r²SCAN": -20.3, "PBEsol": -20.9, "HSE06": -32.5}, {"member": "ZrO2", "note": "Its own record lists a doubt. The cell that is listed as the polar phase is strongly distorted, and lies 34% of the way to the tetragonal phase. Of two searches for the stress-free polar phase, before any neutral vacancy was added, the less distorted cell was kept, which lay 34% of the way to another phase or variant. The other, at 42%, was 13 meV per formula unit lower in r²SCAN+rVV10.", "r²SCAN+rVV10": -4.9, "r²SCAN": -21.4, "PBEsol": -19.7, "LDA": 0.1, "HSE06": -33.9}]}, {"quantity": "the tetragonal (P4₂/nmc) phase's energy over the polar phase's, in meV per formula unit", "methods_and_checks": ["DFT, from structures that the learned potential PET-MAD proposed. Each semilocal functional has its own relaxations, and any other method is a single point on those of r²SCAN+rVV10. The nearest checks against measurements follow, for r²SCAN+rVV10. The tetragonal phase's energy over the monoclinic's at 0 K, against the heats of that change in hot HfO2 and ZrO2: 28% too high on 2 values (mark 30%); the change is 98% off. This missed our marks. Whether the dopants with which one lab found a high remanent polarisation (Y, La, Sr, Ba, Nd, Sm and Er) favour polar over monoclinic HfO2, at 6.25%, more than those with a low one (Al, Ga, In, Mg, Co and Ni): 42 of 42 pairs go the right way. This met our marks. The order within either group wasn't tested. Which way HfO2's phases move with more Y, Sr, Ba, Mg or Ce, against experiment: 5 of 6 go the right way. This met our marks. The wrong one is Mg's."], "members": [{"member": "Hf0.5Zr0.5O2", "note": "The polar phase isn't kept in LDA. In r²SCAN+rVV10 the tetragonal cell is nearer to the cubic phase than to the tetragonal one. Its own record lists a doubt. The cell that is listed as the polar phase is strongly distorted, and lies 33% of the way to the antipolar phase. Of two searches for the stress-free polar phase, before any neutral vacancy was added, the less distorted cell was kept, which lay 33% of the way to another phase or variant. The other, at 38%, was 24 meV per formula unit lower in r²SCAN+rVV10. The cell that is listed as tetragonal is so only on average. It has distorted with the cell's own period, and only 55% of the Hf and Zr that could have eight bonds keep them. An undistorted tetragonal phase would lie higher.", "r²SCAN": -74.7, "PBEsol": -76.1, "HSE06": -76.4}, {"member": "ZrO2", "note": "In r²SCAN+rVV10 the tetragonal cell is nearer to the cubic phase than to the tetragonal one. Its own record lists a doubt. The cell that is listed as the polar phase is strongly distorted, and lies 34% of the way to the tetragonal phase. Of two searches for the stress-free polar phase, before any neutral vacancy was added, the less distorted cell was kept, which lay 34% of the way to another phase or variant. The other, at 42%, was 13 meV per formula unit lower in r²SCAN+rVV10. Of the Hf and Zr that could have eight bonds in the tetragonal cell, fewer keep them in r²SCAN (49%) than in r²SCAN+rVV10 (74%). So that cell has distorted there, and part of the difference between the functionals is one of structure.", "r²SCAN+rVV10": -73.4, "PBEsol": -69.1, "LDA": -87.2, "HSE06": -65.0}]}, {"quantity": "the polar phase's gap, in eV", "methods_and_checks": ["DFT, from structures that the learned potential PET-MAD proposed. Each semilocal functional has its own relaxations, and any other method is a single point on those of r²SCAN+rVV10. The gap counts a defect's level. The nearest checks against measurements follow. The HSE06 gap, against a film of Hf0.5Zr0.5O2: 6% too high on 1 value (mark 10%). This met our marks."], "members": [{"member": "Hf0.5Zr0.5O2", "note": "The polar phase isn't kept in LDA. Its own record lists a doubt. The cell that is listed as the polar phase is strongly distorted, and lies 33% of the way to the antipolar phase. Of two searches for the stress-free polar phase, before any neutral vacancy was added, the less distorted cell was kept, which lay 33% of the way to another phase or variant. The other, at 38%, was 24 meV per formula unit lower in r²SCAN+rVV10.", "r²SCAN+rVV10": 4.22, "r²SCAN": 4.26, "PBEsol": 3.75, "HSE06": 5.3}, {"member": "ZrO2", "note": "Its own record lists a doubt. The cell that is listed as the polar phase is strongly distorted, and lies 34% of the way to the tetragonal phase. Of two searches for the stress-free polar phase, before any neutral vacancy was added, the less distorted cell was kept, which lay 34% of the way to another phase or variant. The other, at 42%, was 13 meV per formula unit lower in r²SCAN+rVV10.", "r²SCAN+rVV10": 3.91, "r²SCAN": 3.94, "PBEsol": 3.47, "LDA": 3.47, "HSE06": 5.02}], "agreement": {"margin": 0.03, "all methods": {"on_each_member's_sign": {"agree": 2, "disagree": 0}, "on_each_pair's_order": {"agree": 1, "disagree": 0}}, "r²SCAN against r²SCAN+rVV10": {"on_each_member's_sign": {"agree": 2, "disagree": 0}, "on_each_pair's_order": {"agree": 1, "disagree": 0}, "mean_difference": 0.035, "mean_absolute_difference_as_percent_of_the_mean_size": 0.9, "mean_absolute_difference_in_changes_between_members_as_percent_of_their_mean_size": 3.2}, "PBEsol against r²SCAN+rVV10": {"on_each_member's_sign": {"agree": 2, "disagree": 0}, "on_each_pair's_order": {"agree": 1, "disagree": 0}, "mean_difference": -0.455, "mean_absolute_difference_as_percent_of_the_mean_size": 11.2, "mean_absolute_difference_in_changes_between_members_as_percent_of_their_mean_size": 9.7}, "HSE06 against r²SCAN+rVV10": {"on_each_member's_sign": {"agree": 2, "disagree": 0}, "on_each_pair's_order": {"agree": 1, "disagree": 0}, "mean_difference": 1.09, "mean_absolute_difference_as_percent_of_the_mean_size": 26.9, "mean_absolute_difference_in_changes_between_members_as_percent_of_their_mean_size": 9.7}}}]}